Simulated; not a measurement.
{"formula": "Bi3Te2Se", "space_group": "P-3m1", "property": "optical response and colour of a metal", "method": {"name": "r²SCAN+rVV10", "program": "dft", "known_error": "In our tests on 21 metals, its reflectance near 633 nm missed the measured one by 4 percentage points in the median, but by 19 to 28 in copper, TiN and AuAl₂, and in an earlier test by 38 in VN."}, "notes": ["The spectrum is that of independent particles, without local fields or spin–orbit coupling. The free electrons' damping isn't calculated, but taken as 0.1 eV. The transitions between bands are smeared by 0.1 eV, and their lifetimes, which would smooth peaks and dips, are left out.", "A reflectance is a flat surface's at normal incidence, and the colour is that of its mirror reflection in daylight. They and ε are means over polarisations. The film is free-standing and has that mean ε, and the sunlight is AM1.5G. The sphere is far smaller than the wavelength, and a value for a range is a mean over photon energy.", "Local fields would change ε most for light polarised perpendicular to its layers."], "caution": "Some of these results are doubtful; see the notes after them.", "values": {"unscreened_plasma_energy_of_free_electrons_eV": null, "polarisation_of_plasmon_and_onset": "none, as they are those of the mean ε", "lowest_plasmon_eV": null, "interband_onset_eV": null, "reflectance_percent": {"450 nm": 68, "550 nm": 63, "633 nm": 57, "650 nm": 56}, "permittivity_at_633_nm": {"ε1": 30, "ε2": 32}, "interband_ε2": {"0.5 eV": 14, "0.75 eV": 14, "1 eV": 14, "1.25 eV": 14, "1.5 eV": 17, "2 eV": 34, "3 eV": 26, "5 eV": 2.5}, "colour_CIELAB": {"L*": 83, "a*": -2, "b*": -5, "C*": 5}, "sunlight_absorbed_by_an_opaque_piece_percent": 43, "daylight_through_a_10_nm_film_percent": 8, "width_of_hyperbolic_range_eV": 0.0, "absorption_of_a_small_sphere_in_water_um2_per_um3": {"400 to 700 nm": 6.1, "700 to 1350 nm": 1.8}, "mean_interband_ε2_from_800_to_2500_nm": 14}, "structure": {"cell": {"a": 4.346, "c": 24.463}, "sites": [["Bi", "2c", 0, 0, 0.133], ["Bi", "2d", "1/3", "2/3", 0.2818], ["Bi", "2d", "1/3", "2/3", 0.5345], ["Te", "2c", 0, 0, 0.3532], ["Te", "2d", "1/3", "2/3", 0.0623], ["Se", "2d", "1/3", "2/3", 0.7921]], "relaxed_in": "r²SCAN+rVV10", "starting_structure": "a calculated one from the Open Quantum Materials Database"}, "ground_state": {"method": "r²SCAN+rVV10", "program": "dft", "energy_above_hull_meV_per_atom": 1, "magnetic_order": "none"}, "notes_on_the_results": {"notes": ["In this method it is a semimetal, whose few free carriers depend on how the Fermi level is smeared. Their plasma energy comes out about 0.5 eV (0.6 across c and 0.3 along c), which is too rough to count as a value, and the plasmon gets none either.", "Up to 8 eV, the mean ε₂ of the transitions between bands has a local peak of 46 at 2.4 eV. It is already over 1 at 0.3 eV, the lowest energy that is looked at, so no onset is given.", "At 633 nm, depending on the polarisation, it reflects 59% across c and 53% along c, a contrast of 6 points.", "The absorption of a small sphere of it in water has no strong, clear peak between 0.5 and 5 eV, but rises to 198 μm² per μm³ by 5 eV. The sphere's plasmon needs ε₁ near −3.5 and a small ε₂.", "From 2.36 eV to 2.63 eV, ε₁ is negative for one polarisation and positive for another, and that is the widest of several such stretches. But to count as hyperbolic it has to be larger in size than ε₂ in both, and no such range is 0.05 eV wide. Within that stretch it comes nearest at 2.52 eV, where ε is −7.5 + 40i across c and 11 + 52i along c.", "The remaining notes are on the crystal's structure and ground state.", "The ground state's bands, in r²SCAN+rVV10, touch or overlap only slightly, and that functional can close a real gap."]}, "run_times": {"this_property": ["r²SCAN+rVV10 single point with independent-particle optics (12 atoms, 200 k-points, 107 empty bands): 24 min on 16 vCPUs (AMD EPYC)."]}}